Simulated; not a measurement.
{"material": "amorphous Ge₃₀In₁₉Te₃₆S₁₅", "family": "selector and phase-change alloys", "design": {"base": "Te", "second": "S", "second_percent": 15, "third": "In", "third_percent": 19, "fourth": "Ge", "fourth_percent": 30}, "nominal_atomic_percent": {"Ge": 30.0, "In": 19.0, "S": 15.0, "Te": 36.0}, "method": "One cell of this glass, which learned potentials quenched from the melt and DFT then relaxed. One cell's values scatter about the glass's. The melts were cooled under a load, which was chosen to bring six trial glasses near their measured densities. So fast a quench leaves more disorder than a real glass has, and the composition may really crystallise or unmix. VASP then calculated the cells in r²SCAN+rVV10 at one k-point, without spin. A cell counts as relaxed if no force is over 0.15 eV/Å. A learned potential proposes how the ions follow a strain or a field, and directions in which it slides are pinned. That can leave one cell's modulus a fifth too high. The moduli are Voigt's averages, an upper bound. Neighbours are counted within 0.4 Å of the sum of their covalent radii but not across four-membered rings, and their means are over the atoms. The mean bond length averages each kind of bond's median. The formation energy is from the elements' crystals and molecules, whose runs had their own cutoff and k-meshes, with no correction. The electrons' responses are plain r²SCAN's. The spectrum is of independent electrons on a finer mesh, with the empty bands raised by HSE06's shift. Tauc's line is fitted where α is 100,000 to 400,000 per cm. The index is at 1550 nm, from that spectrum alone. The index leaves out the defects' absorption, below the Tauc gap or under 0.25 eV in r²SCAN. A nearly gapless cell's index can be a fifth from the others'.", "check_against_measurements": {"summary": "Against measurements on chalcogenide films and glasses, this method's mean error, and its root-mean-square error in a change, were: density 3% low and 4% (32 cases, and 1 with no value); Young's modulus 14% low and 20% (32 cases); index 7% high and 11% (18 cases); dielectric constant κ 4% high and 24% (8 cases, and 2 with no value); Tauc gap 22% low and 29% (27 cases). Over amorphous materials of all sorts, they were 1% high and 2% for 50 bond lengths, and 1% high and 13% for 53 coordination numbers. Between like materials the Tauc gap did no better than predicting no change. There were too few cases to judge dielectric constant κ. No formation energy or thermal conductivity was compared.", "properties": {"density": {"bar": "met", "least_change_taken_as_resolved": "10%"}, "Young's modulus": {"bar": "missed, with an error in a change of 20%, against a bar of 13% and 44% for predicting no change", "least_change_taken_as_resolved": "22%"}, "refractive index": {"bar": "missed, with an error in a change of 11%, against a bar of 3.5% and 22% for predicting no change", "least_change_taken_as_resolved": "13%"}, "mean bond length": {"bar": "missed, with an error in a change of 2.7% among films, against a bar of 2% and 22% for predicting no change", "least_change_taken_as_resolved": "4%"}, "mean coordination number": {"bar": "missed, with an error in a change of 13% (15% among films), against a bar of 10% and 69% for predicting no change", "least_change_taken_as_resolved": "17%"}}, "failed": {"Tauc gap, between like materials": "an error in a change of 29%, against a bar of 9% and 24% for predicting no change"}}, "atoms_in_the_cell": {"Ge": 29, "In": 18, "S": 15, "Te": 35}, "density_g_per_cm3": 5.293, "youngs_modulus_gpa": 30.992, "mean_coordination": 3.34, "mean_bond_length_angstrom": 2.699, "formation_energy_ev_per_atom": -0.163, "refractive_index": 4.103, "tauc_gap_ev": 0.431, "bulk_modulus_gpa": 25.272, "shear_modulus_gpa": 11.961, "hse06_gap_between_levels_at_gamma_ev": 0.636, "failures": ["It gave no response to a field. Its ε∞ was very uneven or far too large, as a level in the gap can make it, and is left out."], "structure_from_the_learned_potential": {"cubic_cell_side_angstrom": 14.103, "positions_angstrom": {"Ge": [[0.298, 12.124, 5.075], [12.431, 8.581, 8.904], [8.114, 13.724, 2.742], [8.247, 2.707, 8.366], [3.916, 13.673, 10.39], [12.481, 7.826, 5.706], [3.065, 3.018, 10.538], [4.775, 1.754, 6.324], [9.49, 10.265, 11.097], [4.923, 6.933, 2.762], [11.064, 12.664, 12.881], [6.636, 13.368, 8.083], [4.411, 3.973, 5.12], [0.137, 4.562, 7.436], [10.334, 6.098, 2.464], [7.991, 4.381, 11.326], [7.052, 9.864, 9.152], [6.45, 7.255, 4.736], [12.514, 8.797, 3.378], [4.666, 9.038, 8.855], [8.896, 6.006, 12.91], [12.183, 1.181, 1.385], [7.159, 7.522, 0.14], [0.025, 1.094, 8.415], [5.329, 7.515, 6.927], [4.185, 10.798, 2.747], [7.943, 12.039, 10.085], [0.538, 6.927, 6.667], [12.378, 3.063, 11.114]], "In": [[2.025, 6.752, 11.195], [7.324, 3.756, 2.223], [1.543, 13.758, 2.271], [1.984, 8.092, 4.789], [0.835, 0.028, 12.197], [1.589, 3.416, 0.039], [8.061, 9.282, 3.817], [0.214, 2.696, 4.282], [2.949, 10.83, 12.773], [3.026, 13.902, 6.789], [10.333, 13.339, 10.205], [10.477, 11.277, 6.205], [11.05, 4.58, 4.969], [10.572, 6.393, 8.832], [7.204, 1.123, 13.048], [11.961, 8.686, 13.422], [1.988, 7.585, 0.958], [9.023, 1.275, 6.214]], "S": [[2.005, 12.262, 10.947], [13.089, 0.776, 10.678], [1.4, 2.952, 6.475], [12.462, 9.817, 6.878], [13.328, 4.93, 4.053], [2.491, 12.769, 4.438], [4.539, 12.41, 8.397], [12.234, 7.307, 1.654], [2.639, 1.738, 12.584], [8.812, 7.733, 1.806], [2.592, 5.575, 13.473], [4.358, 8.689, 1.378], [5.87, 5.658, 1.118], [8.606, 8.402, 10.084], [2.332, 1.185, 9.268]], "Te": [[5.362, 9.616, 11.985], [3.681, 12.637, 0.635], [12.961, 3.343, 13.798], [4.861, 7.049, 10.786], [0.762, 9.768, 2.754], [9.65, 4.201, 0.606], [0.818, 8.917, 12.807], [5.757, 1.911, 8.814], [2.437, 2.335, 2.506], [11.699, 3.745, 7.73], [13.56, 13.09, 0.347], [2.539, 5.84, 3.164], [9.688, 10.439, 13.772], [6.569, 0.01, 5.361], [6.131, 1.217, 1.736], [7.776, 5.297, 8.827], [1.01, 8.405, 8.811], [9.967, 7.09, 5.916], [9.308, 2.022, 10.741], [0.682, 12.615, 7.732], [5.832, 3.499, 12.4], [7.819, 10.565, 6.61], [13.038, 0.195, 4.133], [10.722, 10.778, 3.382], [7.115, 4.658, 4.933], [0.638, 4.411, 10.144], [6.861, 11.264, 2.138], [11.079, 13.776, 7.382], [11.284, 6.351, 11.792], [9.732, 0.301, 0.319], [9.933, 2.296, 3.8], [4.129, 9.607, 5.624], [3.786, 5.435, 7.288], [6.524, 12.556, 12.232], [12.108, 10.612, 10.549]]}}, "structure_relaxed_by_dft": {"cubic_cell_side_angstrom": 14.196, "positions_angstrom": {"Ge": [[0.177, 12.267, 4.912], [12.784, 8.416, 8.988], [8.293, 13.634, 2.807], [8.848, 2.879, 8.564], [3.593, 13.889, 10.392], [12.826, 7.627, 5.858], [2.668, 3.025, 10.528], [4.725, 1.824, 6.481], [10.163, 10.664, 10.591], [5.083, 7.018, 2.744], [10.956, 12.291, 13.226], [6.237, 13.629, 8.322], [3.975, 3.988, 5.293], [0.011, 4.667, 6.917], [10.399, 6.06, 2.546], [7.622, 4.229, 11.479], [7.452, 10.188, 8.814], [6.646, 7.29, 4.653], [12.71, 8.608, 3.53], [5.022, 9.255, 9.046], [8.796, 5.797, 12.993], [12.157, 1.123, 1.585], [7.36, 7.523, 0.035], [13.775, 0.979, 8.373], [5.658, 7.769, 6.892], [4.404, 10.851, 2.722], [8.032, 12.541, 9.748], [1.456, 6.812, 6.927], [12.284, 3.76, 11.597]], "In": [[2.041, 6.821, 11.36], [7.277, 3.725, 2.235], [1.913, 13.833, 2.021], [2.129, 8.403, 4.925], [0.516, 14.137, 12.151], [1.526, 3.497, 14.142], [8.347, 9.198, 3.662], [0.44, 2.58, 4.211], [2.93, 10.885, 12.696], [2.755, 0.021, 6.844], [10.584, 13.493, 10.66], [10.709, 11.096, 6.282], [10.999, 4.357, 5.356], [10.37, 6.39, 8.925], [7.183, 1.004, 13.165], [11.943, 9.483, 14.113], [2.11, 7.614, 1.021], [8.997, 1.157, 6.466]], "S": [[1.791, 12.294, 10.953], [12.913, 0.68, 10.597], [1.752, 3.111, 6.304], [12.738, 9.73, 6.934], [13.401, 4.77, 4.539], [2.369, 12.966, 4.361], [4.203, 12.577, 8.444], [12.424, 7.146, 1.833], [2.32, 1.7, 12.548], [9.121, 7.791, 1.578], [2.728, 5.594, 13.612], [4.498, 8.774, 1.394], [5.995, 5.751, 1.082], [9.379, 8.952, 9.228], [1.86, 1.194, 9.251]], "Te": [[5.47, 9.833, 11.93], [3.921, 12.628, 0.441], [13.001, 3.614, 0.124], [4.942, 7.148, 10.996], [0.798, 9.802, 2.819], [9.589, 4.048, 0.617], [0.931, 8.937, 13.044], [5.621, 1.933, 8.96], [2.592, 2.376, 2.367], [11.405, 3.621, 8.114], [13.77, 13.246, 0.511], [2.688, 5.99, 3.3], [9.09, 10.322, 12.98], [6.484, 14.133, 5.655], [6.256, 1.048, 1.881], [7.544, 5.274, 9.044], [1.346, 8.523, 8.937], [10.198, 7.063, 5.816], [9.255, 2.067, 11.16], [0.51, 12.652, 7.637], [5.566, 3.292, 12.759], [7.936, 10.806, 6.245], [12.985, 0.359, 4.329], [10.967, 10.676, 3.401], [7.06, 4.684, 4.873], [0.399, 4.687, 10.32], [7.08, 11.241, 2.042], [10.987, 13.592, 7.592], [11.118, 6.363, 11.893], [9.723, 0.044, 0.396], [9.828, 2.226, 3.963], [4.43, 9.828, 5.604], [3.922, 5.736, 7.42], [6.225, 12.891, 11.727], [12.787, 10.296, 10.862]]}}, "run_times": ["melt and quench on a learned NEP in LAMMPS, and an anneal on PET-MAD-S 1.6, 6 runs (97 to 103 atoms): 992 to 1,169 s each on 4 vCPUs (AMD EPYC).", "r²SCAN+rVV10 relaxation in VASP, 6 runs (97 to 103 atoms): 574 to 1,486 s each on 16 vCPUs (AMD EPYC, Intel Xeon).", "r²SCAN response to a field in VASP, with no result, 2 runs: 75 to 152 s each on 16 vCPUs (AMD EPYC, Intel Xeon).", "r²SCAN+rVV10 elastic constants in VASP, 6 runs (97 to 103 atoms): 818 to 1,232 s each on 16 vCPUs (AMD EPYC, Intel Xeon).", "HSE06 levels in VASP, 4 runs (97 to 103 atoms): 165 to 239 s each on 16 vCPUs (AMD EPYC, Intel Xeon).", "r²SCAN optical spectrum in VASP, 4 runs (97 to 103 atoms): 454 to 746 s each on 16 vCPUs (AMD EPYC, Intel Xeon).", "r²SCAN response to a field in VASP, 2 runs (97 to 103 atoms): 1,612 to 2,913 s each on 16 vCPUs (AMD EPYC, Intel Xeon).", "r²SCAN+rVV10 force constants in VASP, 2 runs (97 to 103 atoms): 503 to 790 s each on 16 vCPUs (AMD EPYC)."]}